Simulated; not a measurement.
{"formula": "LaAg3Zn2", "space_group": "Cmcm", "property": "Bader charges", "method": {"name": "r²SCAN, with Bader's analysis of the density", "program": "our DFT code", "known_error": "In our tests on over 100 crystals, our DFT code's and VASP's mean charges of an element differed by 0.01 e in the median, and by about 0.3 e at most, in perchlorates, where our DFT code's match a calculation with all the electrons."}, "notes": ["Sites are numbered by element in the order of the structure's list, and are given only where an element's atoms differ by 0.05 e or more.", "A Bader charge is not an oxidation state: in a salt it's usually smaller, and in an alloy it also counts how the atoms share the space.", "Our own script averages the atoms' charges, and gives any maximum of the density on a bond between two like atoms of a non-metal or metalloid to those atoms.", "Electrons between the atoms, as in an electride, count as an atom's unless the density has a maximum there."], "structure": {"cell": {"a": 10.154, "b": 8.939, "c": 5.331}, "sites": [["La", "4c", 0, 0.1777, 0.25], ["Ag", "4c", 0, 0.5472, 0.25], ["Ag", "8g", 0.1807, 0.7741, 0.25], ["Zn", "8e", 0.2726, 0, 0]], "relaxed_in": "r²SCAN", "starting_structure": "a calculated one from the Alexandria database"}, "values": {"mean_charges_e": {"La": 1.53, "Ag": -0.54, "Zn": 0.04}, "charges_of_unlike_sites_e": {"Ag1": -0.42, "Ag2": -0.6}, "mean_basin_volumes_Å3": {"La": 24.6, "Ag": 21.6, "Zn": 15.7}}, "ground_state": {"method": "r²SCAN", "program": "our DFT code", "energy_above_hull_meV_per_atom": 37, "magnetic_order": "none"}, "run_times": {"this_property": ["Our DFT code, r²SCAN single point with Bader charges (12 atoms, 360 k-points): 84 s on 4 vCPUs (Intel Xeon)."]}}